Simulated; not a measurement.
{"formula": "Ta2C", "space_group": "P-3m1", "property": "a calculation that gave no result", "of": {"calculation": "a search for hops in a learned potential", "settings": {"ion": "Ta", "by": "interstitial"}}, "method": {"name": "a search for hops in a learned potential, for the crystal as relaxed in r²SCAN", "program": "UPET 0.3.1, and the DFT code"}, "caution": "The crystal's structure or ground state is in some doubt; see the notes after the results.", "structure": {"cell": {"a": 3.11, "c": 4.943}, "sites": [["Ta", "2d", "1/3", "2/3", 0.2534], ["C", "1a", 0, 0, 0]], "relaxed_in": "r²SCAN", "starting_structure": "a measured one from the Crystallography Open Database"}, "ground_state": {"method": "r²SCAN", "program": "dft", "energy_above_hull_meV_per_atom": 0, "magnetic_order": "none"}, "notes_on_the_results": {"notes": ["No barrier is given for interstitial Ta, since the search in the learned potential failed to reach the saddle of a hop that may decide the barrier, and a second search, in PET-OMat, gave no sound path either. So DFT had no sound path to calculate. The search ran in the learned potential PET-MAD, in a supercell of 54 atoms that repeats every 9.3 Å, with the crystal's lattice held. The interstitial and its saddles were then relaxed again in a cell of 324 atoms (16.2 Å), whose energies are given. The interstitial is at (0.00, 0.00, 0.50), with 2 C at 2.43 Å and 6 Ta at 2.46 Å. Energies are counted from the interstitial's lowest form. The lowest hop is one in which 2 atoms move together, by 2.17 and 2.17 Å, with its saddle at 1.24 eV (1.86 in the smaller cell). Of 9 candidate hops, 2 were followed to a saddle, and 1 of those proved to be several hops in a row. As the potential relaxes them, without DFT, the hops that it followed to a saddle cross the crystal in the ab plane at 1.24 eV, which fails a check and may be far off. That figure doesn't count as a value. Halfway along, and roughly relaxed by the potential in the smaller cell, one hop whose saddle wasn't reached lies at 1.34 eV. The search broke down there, so that is no result. Its band had its highest image at 12.75 eV when given up, which is no result either. The search was then repeated with PET-OMat as the potential. As the potential relaxes them, without DFT, the hops that it followed to a saddle cross the crystal in the ab plane at 1.57 eV, which fails a check and may be far off. That figure doesn't count as a value. Halfway along, and roughly relaxed by the potential in the smaller cell, one hop whose saddle wasn't reached lies at 0.11 eV. The search broke down there, so that is no result. Its band had its highest image at 4.00 eV when given up, which is no result either. Every barrier, place, length and energy here, but the perfect crystal's, comes from structures that the learned potential relaxed and DFT didn't. Fixed settings of the search for hops, unless a run says otherwise: BFGS relaxes the defect's forms to 0.015 eV/Å or for 150 steps, whichever comes first. A band starts with 5 to 9 images between its ends, and has springs of 1 eV/Å² and the improved tangent. FIRE moves it to 0.3 eV/Å or for 25 steps, and then, with its top image climbing and looser limits for the others, to 0.04 eV/Å or for 80 steps. A band that passes a resting place is split there. A top image that hasn't settled is then moved on its own, by BFGS. A hop is given up if its ends relax to other places, if over 0.12 eV/Å is left on its top image, or if an atom jumps over 2.2 Å between images. In a larger cell BFGS relaxes each form and saddle to 0.01 eV/Å or for 110 steps, with a saddle kept from moving along its band. Any band still running 120 minutes into the search is stopped, and so is any relaxation at 180 minutes. Within one search, any second potential only recalculates the energies, with no atom moved, and its figures aren't given here.", "The remaining notes are on the crystal's structure and ground state.", "Learned potentials relaxed some other structures of this formula and put them higher, and DFT didn't calculate them, so one may still be lower."]}, "run_times": {"this_calculation": ["The learned potential PET-MAD, relaxations and nudged elastic bands for an interstitial's hops (55 atoms, at least 2 paths, minima and saddles relaxed again with 325 atoms): 27 min on 16 vCPUs (Intel Xeon).", "The learned potential PET-OMat, relaxations and nudged elastic bands for an interstitial's hops (55 atoms, at least 2 paths, minima and saddles relaxed again with 325 atoms): 26 min on 16 vCPUs (Intel Xeon).", "Together these used 14 vCPU-hours."]}}